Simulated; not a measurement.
{"formula": "CaF2", "space_group": "Pnma", "property": "vacancy", "of": {"defect": "F vacancy", "site": ["F", "4c", 0.479, 0.25, 0.8355], "charge": 0}, "method": {"name": "r²SCAN supercell, relaxed in a fixed cell", "program": "dft", "known_error": "In 25 pure metals the vacancy's energy was 0.3 eV from the measured one on average and up to 1.1 eV off, and five vacancies other than O's in compounds with a gap were 0.2 to 1.1 eV too low; no alloy or metallic compound was checked, and of magnetic compounds only two oxides, whose O vacancies were 0.3 and 0.9 eV too high."}, "notes": ["It is in a supercell of 96 atoms that repeats every 11.6 Å.", "In the compound the chemical potential of F is at most its element's, and wherever it is lower, the vacancy costs less by as much.", "Only the neutral defect was calculated, though in a crystal with a gap a charged one may cost less.", "An element's sites are numbered in the order in which the structure lists them.", "The remaining notes are on the crystal's structure and ground state.", "A real form can lie above another if it is made at high pressure or temperature. DFT can also misrank two forms, as r²SCAN puts rutile above anatase, and hcp Co above bcc.", "The gap of a halide in r²SCAN is typically 25 to 35% too narrow, by our tests."], "values": {"formation_energy_with_its_atom_put_in_its_element_eV": 7.0, "the_same_with_no_atom_moved_eV": 7.03, "element_as": "F₂ molecules", "change_of_net_moment_muB": 1.0}, "structure": {"cell": {"a": 5.927, "b": 3.563, "c": 6.972}, "sites": [["Ca", "4c", 0.2492, 0.25, 0.111], ["F", "4c", 0.3573, 0.25, 0.426], ["F", "4c", 0.479, 0.25, 0.8355]], "relaxed_in": "r²SCAN", "starting_structure": "a calculated one from the Materials Project"}, "ground_state": {"method": "r²SCAN", "program": "dft", "energy_above_hull_meV_per_atom": 35, "magnetic_order": "none"}, "notes_on_the_results": {"notes": ["Of the sites that DFT relaxed, the cheapest is F2.", "Relaxing moves the nearest atoms: 5 Ca by 0.03 Å outwards; 5 F by 0.01 Å inwards.", "The crystal's gap in r²SCAN is 8.73 eV, and the vacancy leaves 1.0 electrons in it, about 5.9 eV above the valence band, and 1.0 empty states in it, about 7.5 eV above the valence band.", "A learned potential (PET-OMat) gave DFT its first guesses. It also pushed the atoms around this vacancy to look for other minima, and the lowest that it reached in that way led DFT to the same energy as another starting structure. Also relaxed: F1, 0.09 eV higher (its largest move is F's 0.03 Å and its highest filled level lies about 6.0 eV above the valence band).", "The remaining notes are on the crystal's structure and ground state.", "The crystal lies 35 meV per atom above another structure of this formula, a measured one (COD 2300449) in space group Fm-3m."]}, "run_times": {"this_property": ["The learned potential PET-OMat, relaxations of a supercell with a vacancy (95 atoms, 2 defect positions): 69 s on 16 vCPUs (AMD EPYC).", "r²SCAN relaxation in a fixed cell, 7 runs (4 k-points): from 17 s (96 atoms, 4 steps) to 93 s (95 atoms, spin-polarised, 4 steps) on 16 vCPUs, summing to 5.7 min.", "r²SCAN single point, 10 runs (95 atoms, spin-polarised): from 17 s (4 k-points) to 51 s (16 k-points) on 16 vCPUs, summing to 4.8 min.", "r²SCAN single point, 2 runs (12 atoms): 6 s (32 k-points) and 9 s (128 k-points) on 4 vCPUs (Intel Xeon).", "Together these used 3.1 vCPU-hours.", "Its runs, timed or not, include those on the perfect crystal, but not any shared ones behind its element's energy."]}}